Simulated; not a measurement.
{"formula": "LaIrAl", "space_group": "Pnma", "property": "plasma frequency and Fermi velocity", "method": {"name": "r²SCAN", "program": "The DFT code and BoltzTraP2 26.3.1", "known_error": "In our tests on 28 metals, its plasma frequencies missed the measured ones by 13% in the median and were mostly too high, most of all in the magnets Fe and FeSn, at 1.7 and 2.6 times the measured."}, "notes": ["BoltzTraP2 interpolated the bands from 375 irreducible k-points. The sums over the Fermi surface are at 300 K, without spin–orbit coupling. The plasma frequency is Drude's, unscreened. All electrons are taken to have one mean free path λ, which isn't calculated. Correlations that make electrons heavier are left out."], "structure": {"cell": {"a": 7.647, "b": 4.705, "c": 6.988}, "sites": [["La", "4c", 0.0382, 0.25, 0.175], ["Ir", "4c", 0.3513, 0.25, 0.9283], ["Al", "4c", 0.1782, 0.25, 0.6135]], "relaxed_in": "r²SCAN", "starting_structure": "a calculated one from the Open Quantum Materials Database"}, "values": {"plasma_frequency_eV": 2.94, "rms_fermi_velocity_1e5_m_per_s": 3.44, "resistivity_times_mean_free_path_1e-16_ohm_m2": 21.3, "lowest_plasma_frequency_eV": 2.67, "highest_plasma_frequency_eV": 3.3, "resistivity_times_mean_free_path_along_best_axis_1e-16_ohm_m2": 18.0, "resistivity_times_mean_free_path_along_worst_axis_1e-16_ohm_m2": 25.4}, "ground_state": {"method": "r²SCAN", "program": "dft", "energy_above_hull_meV_per_atom": 15, "magnetic_order": "none"}, "notes_on_the_results": {"notes": ["The plasma frequency is 3.30 eV along c, 2.82 along b and 2.67 along a, with a root mean square of 2.94. On their own k-mesh, these sums have 0.59 states per eV and atom at the Fermi level.", "The resistivity times λ is 18.0 × 10⁻¹⁶ Ω m² along c, 21.6 along b and 25.4 along a, with a harmonic mean of 21.3.", "The remaining notes are on the crystal's structure and ground state.", "The crystal lies 15 meV per atom above another structure of this formula, one built by analogy with a form of CeIrAl, in space group Pnma too but with its atoms arranged differently."]}, "run_times": {"this_property": ["r²SCAN single point with band energies, 5 runs (12 atoms, 200 k-points): from 11 s (bands at 156 k-points) to 29 s (bands at 320 k-points) on 16 vCPUs (AMD EPYC), summing to 91 s.", "BoltzTraP2, band interpolation and Boltzmann transport, 3 runs (12 atoms, 6 bands): from 3 s (69 irreducible k-points) to 4 s (375 irreducible k-points) on 4 vCPUs (AMD EPYC), summing to 10 s.", "Together these used 25 vCPU-minutes."]}}